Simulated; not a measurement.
{"property": "adsorption energy", "adsorbate": "AlHMe2", "adsorbate_name": "hydridodimethylaluminium", "adsorbate_formula": "C2H7Al", "surface": "bare Rh(111)", "series": ["Adsorption of compounds of Al on bare Rh(111), changing the ligands", "Adsorption of AlHMe2 on the close-packed faces of bare metals, changing the metal"], "definition": "The energy of the slab with one adsorbate, less those of the relaxed clean slab and the free adsorbate, so that a negative one means binding. It has no zero-point, thermal or spin–orbit term.", "method": "Plane-wave PAW DFT, with a dipole correction and Gaussian smearing of 0.2 eV, extrapolated to none. r²SCAN+rVV10 relaxed the slabs at a cutoff of 570 eV with a shifted 2×2 mesh, and their energies are single points with a Γ-centred 3×3 mesh. rev-vdW-DF2 and vdW-DF2 each relaxed the lowest structure and its references again, with no search of its own (so a looser form may be lower in it) and with the slab scaled to its own lattice, at 510 eV (570 for vdW-DF2). The free adsorbate is in a box, at Γ with 0.01 eV of smearing, relaxed from a conformer that the learned potential OrbMol chose. The DFT code's cutoffs are the middle of a smooth edge, and its single points have its search for lower electronic states. The slab's runs have no spin, though r²SCAN+rVV10 would lower the clean one's free energy at this smearing by 0.10 eV by making it magnetic, which is probably an artefact.", "slab": "The slab was cut from the bulk crystal, with 4 atomic layers. The lowest 2 are held at the bulk's places. Its cell has 64 Rh, and one adsorbate on one side, which is 1.01 per nm².", "search": "The learned potential PET-MAD with D3 and another learned potential proposed poses from 240 starts and 48 further moves. DFT took a few steps in 11 trials, and went on to relax 4. The search was for the whole molecule, and didn't look for its reactions, whose products may lie much lower. Starts were put in contact, so a barrier may lie between the gas and a structure here.", "known_errors": "Against 16 measured energies of NH₃ and small organic molecules on Cu, Ag, Au and Pt, r²SCAN+rVV10 failed our check. It missed them by 0.22 eV on average (31% of their mean), always binding too strongly, and changes between like cases by 0.22 eV (42%). The other methods' errors in the energies were 11% in rev-vdW-DF2, 34% in vdW-DF2 and 55% in RPBE (4 cases). None of those adsorbates had Al. Against the RPA on its own structures, on Cu, Ru, Mo and TiN, r²SCAN+rVV10 bound molecules more strongly by 0.42 eV on average (44%, in 38 cases), and atoms and radicals by 0.45 eV (12%, in 17). rev-vdW-DF2 did so by 21% and 13%. In 70 random cases, two searches that were at least as thorough as this one differed by over 0.05 eV in five (by up to 1.2 eV, or about 50%), and in a sixth only one of them found a minimum with the molecule whole. So a lower structure is missed in a few per cent or more. In 25 cases, 1.3 to 2 times the area moved the energy by 0.02 eV on average (1%), and 0.19 at most. On ten metallic faces two more held layers moved CO's and O's energies by 0.06 eV on average (2%), and by 0.13 at most.", "notes": ["The energies count from a single molecule, but its vapour can be largely dimers or larger clusters, from which it would bind less strongly."], "adsorption_energy_eV": {"r²SCAN+rVV10": -2.54, "rev-vdW-DF2": -2.16, "vdW-DF2": null}, "why_null": {"vdW-DF2": "It didn't keep this form in that functional. It is split into AlH (bonded to the surface's Rh) and 2 × CH3 (bonded to the surface's Rh). Within the adsorbate 2 Al–C bonds opened."}, "agreement": "The 2 functionals agree on the sign. They span 0.38 eV, or 15% of r²SCAN+rVV10's value.", "lower_product_from_another_start": {"about": "So in r²SCAN+rVV10 the whole adsorbate is at best metastable. The barrier to this wasn't calculated and may be high, and other products may lie lower.", "binding": "It is split into C2H6Al (bonded to the surface's Rh) and H (bonded to the surface's Rh). Within the adsorbate 1 Al–H bond opened.", "energy_from_the_same_zero_eV": {"r²SCAN+rVV10": -3.51, "rev-vdW-DF2": -3.12, "vdW-DF2": null}, "why_null": {"vdW-DF2": "It didn't keep this form in that functional. It is split into CH3Al (bonded to the surface's Rh), H (bonded to the surface's Rh) and CH3 (bonded to the surface's Rh). Within the adsorbate 1 Al–H and 1 Al–C bonds opened."}}, "log10_of_the_desorption_rate_per_s": {"about": "Only an estimate, which takes the binding energy for the barrier. Its prefactor of 1e16 per second is assumed, and could be off by two or three powers of ten. Each 0.1 eV of error in the energy is about another, and r²SCAN+rVV10 mostly binds too strongly, so the true rate is probably higher, and may lie outside the range. A reaction may come first.", "150 °C": {"r²SCAN+rVV10": -14, "range_over_the_functionals": [-14, -10]}, "300 °C": {"r²SCAN+rVV10": -6, "range_over_the_functionals": [-6, -3]}}, "in_r²SCAN+rVV10": {"geometry": {"about": "A bond here is a distance within 0.4 Å of the sum of two covalent radii, or 0.3 Å with H.", "binding": "Its Al is bonded to 3 Rh of the surface; 2 of its C are each bonded to 1 Rh of the surface.", "bonds_to_the_surface": {"adsorbate Al (which had bonds to 2 C and 1 H) to surface Rh": {"ang": [2.45, 2.46, 2.46], "bond_index_ICOBI": [0.44, 0.32, 0.31]}, "adsorbate C (which had bonds to 1 Al and 3 H) to surface Rh": {"ang": [2.15, 2.15], "bond_index_ICOBI": [0.5, 0.5]}}, "height_of_its_lowest_Al_over_the_outermost_Rh_ang": 1.96, "its_most_changed_bonds_free_and_adsorbed_ang": {"Al–C": [[1.948, 2.286], [1.948, 2.285]], "C–H": [[1.093, 1.107], [1.094, 1.107], [1.092, 1.098], [1.096, 1.092]], "Al–H": [[1.591, 1.581]]}, "angles_free_and_adsorbed_deg": {"at its bonded Al": [[118.6, 119.0, 122.4], [98.9, 99.3, 105.0]]}, "largest_move_in_the_slab_but_for_H_ang": {"Rh": 0.21}, "shortest_distance_to_its_periodic_images_ang": 5.57}, "parts_of_the_energy_eV": {"straining_the_slab": 0.35, "straining_the_adsorbate": 3.28, "between_its_periodic_images_without_the_slab": 0.0, "joining_the_two_in_those_shapes": -6.17}, "rVV10's_term_within_the_whole_eV": -0.51, "bader_charges_e": {"net_on_the_adsorbate's_atoms": 0.79, "at_its_closest_bonds_before_and_after": {"adsorbate Al (which had bonds to 2 C and 1 H)": [2.32, 2.26], "adsorbate C (which had bonds to 1 Al and 3 H)": [-0.76, -0.39], "surface Rh": [-0.06, -0.45]}}, "dipole_of_the_free_adsorbate_debye": 0.69, "work_function_clean_and_covered_eV": [5.23, 4.75], "d_band_centre_of_the_clean_site_from_the_fermi_level_eV": {"Rh": -1.91}, "other_relaxed_structures": [{"binding": "Its Al is bonded to 3 Rh of the surface; 2 of its C are each bonded to 1 Rh of the surface.", "closest_bonds": ["adsorbate Al (which had bonds to 2 C and 1 H) to surface Rh, 2.46 Å", "adsorbate Al (which had bonds to 2 C and 1 H) to surface Rh, 2.46 Å"], "energy_from_the_same_zero_eV": -2.51}], "structure": {"about": "In Å, from the slab's nearest atom, with z along the outward normal.", "cell_ang": [[10.714, 0.0, 0.0], [-5.357, 9.279, 0.0], [0.0, 0.0, 27.0]], "adsorbate": ["Al -1.54 0.72 1.78", "H -2.15 0.35 3.19", "C 0.56 -0.15 2.07", "H 0.29 0.58 2.87", "H 1.65 -0.02 2.02", "H 0.34 -1.15 2.47", "C -1.28 2.98 2.07", "H -2.25 3.30 2.45", "H -0.81 2.38 2.88", "H -0.61 3.85 2.03"], "nearest_atoms_of_the_slab": ["Rh 0.00 0.00 0.00", "Rh -1.40 2.41 0.00", "Rh 2.65 0.04 -0.21", "Rh -2.79 0.01 -0.20", "Rh -0.05 4.69 -0.21", "Rh -2.76 4.69 -0.22", "Rh 1.28 -2.31 -0.22", "Rh 1.30 2.37 -0.21", "Rh -4.10 2.35 -0.20", "Rh -1.41 -2.30 -0.20"]}}, "as_the_other_functionals_relaxed_it": {"rev-vdW-DF2": {"lattice_longer_by_percent": 0.6, "bond_from_its_Al_to_Rh_ang": 2.45}}, "orbital_levels_from_the_vacuum_eV": {"about": "An empty level within 1.2 eV of the vacuum is left out.", "r²SCAN+rVV10": {"free_adsorbate": {"highest_filled": -6.74, "lowest_empty": -1.21}}}, "runs_below": "They are those on the slab with its adsorbate, and any that ran out of memory. The references' had like inputs, and are left out with their warnings. The first steps were stopped after six on purpose, which the DFT code can call a failure.", "run_times": ["relaxations with a learned potential, and not DFT (74 atoms): 26 s on one shared H100.", "search for poses with the learned potential PET-MAD-S 1.6.0 and D3 (74 atoms): 1,416 s on 16 vCPUs (AMD EPYC).", "r²SCAN+rVV10 first steps from several poses in the DFT code, 4 runs (74 atoms): 274 to 1,164 s each on 8 vCPUs (AMD EPYC).", "r²SCAN+rVV10 relaxation, 3 runs (74 atoms): 121 to 131 s each on 8 vCPUs (AMD EPYC).", "r²SCAN+rVV10 single point, 3 runs (74 atoms): 415 to 764 s each on 8 vCPUs (AMD EPYC).", "rev-vdW-DF2 relaxation, 2 runs (74 atoms): 182 to 235 s each on 8 vCPUs (AMD EPYC).", "rev-vdW-DF2 single point, 2 runs (74 atoms): 125 to 149 s each on 8 vCPUs (AMD EPYC).", "vdW-DF2 relaxation, 2 runs (74 atoms): 300 to 445 s each on 8 vCPUs (AMD EPYC).", "vdW-DF2 single point, 2 runs (74 atoms): 93 to 157 s each on 8 vCPUs (AMD EPYC)."]}